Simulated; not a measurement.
{"formula": "Ca2Ni3IrGa4", "space_group": "P-4m2", "property": "Bader charges", "method": {"name": "r²SCAN, with Bader's analysis of the density", "program": "our DFT code", "known_error": "In our tests on over 100 crystals, our DFT code's and VASP's mean charges of an element differed by 0.01 e in the median, and by about 0.3 e at most, in perchlorates, where our DFT code's match a calculation with all the electrons."}, "notes": ["Sites are numbered by element in the order of the structure's list, and are given only where an element's atoms differ by 0.05 e or more.", "A Bader charge is not an oxidation state: in a salt it's usually smaller, and in an alloy it also counts how the atoms share the space.", "Our own script averages the atoms' charges, and gives any maximum of the density on a bond between two like atoms of a non-metal or metalloid to those atoms.", "Electrons between the atoms, as in an electride, count as an atom's unless the density has a maximum there.", "The values leave out spin–orbit coupling."], "structure": {"cell": {"a": 4.127, "c": 9.839}, "sites": [["Ca", "2g", 0, 0.5, 0.2472], ["Ni", "1a", 0, 0, 0], ["Ni", "2g", 0, 0.5, 0.6251], ["Ir", "1b", 0.5, 0.5, 0], ["Ga", "1c", 0.5, 0.5, 0.5], ["Ga", "1d", 0, 0, 0.5], ["Ga", "2g", 0, 0.5, 0.8666]], "relaxed_in": "r²SCAN", "starting_structure": "a calculated one from the Alexandria database"}, "values": {"mean_charges_e": {"Ca": 1.41, "Ni": -0.59, "Ir": -1.23, "Ga": 0.04}, "charges_of_unlike_sites_e": {"Ni1": -0.27, "Ni2": -0.75, "Ga1": 0.0, "Ga2": 0.0, "Ga3": 0.09}, "mean_basin_volumes_Å3": {"Ca": 13.2, "Ni": 17.0, "Ir": 23.7, "Ga": 16.6}}, "ground_state": {"method": "r²SCAN", "program": "our DFT code", "energy_above_hull_meV_per_atom": 42, "magnetic_order": "none"}, "run_times": {"this_property": ["Our DFT code, r²SCAN single point with Bader charges (10 atoms, 576 k-points): 56 s on 4 vCPUs (AMD EPYC)."]}}